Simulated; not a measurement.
{"formula": "K2RuONCl5", "space_group": "Pnma", "property": "effective masses", "method": {"name": "r²SCAN without spin–orbit coupling or phonons, as the bare bands' conductivity masses, averaged over each edge's carriers at 300 K", "program": "The DFT code and BoltzTraP2 26.3.1"}, "notes": ["A carrier's mass is the harmonic mean over directions.", "The distance to the next band is the least at one k-point, among the states within 0.1 eV of the edge.", "A density-of-states mass gives the effective density of states at 300 K, and can lie under the conductivity mass where a band isn't parabolic.", "Values are capped at 50 mₑ. A heavier mass is only rough, and the interpolation's noise can make it far too light.", "Coordinates of k are in the reciprocal axes of the conventional cell.", "The remaining notes are on the crystal's structure and ground state.", "The gap of a halide in r²SCAN is typically 25 to 35% too narrow, by our tests."], "caution": "Some of these results are doubtful; see the notes after them.", "values": {"electron_mass_mₑ": 6.8, "electron_masses_by_direction_mₑ": {"along a": 5.5, "along c": 5.6, "along b": 13}, "electron_density_of_states_mass_mₑ": 11, "effective_density_of_conduction_states_at_300_K_per_cm3": 9.1e+20, "conduction_bottom_at": "near k = (0, 0, 0.07)", "distance_to_the_next_conduction_band_eV": 0.0, "hole_mass_mₑ": 13, "hole_masses_by_direction_mₑ": {"along b": 5.2, "along a": 32, "along c": "over 50"}, "hole_density_of_states_mass_mₑ": 11, "effective_density_of_valence_states_at_300_K_per_cm3": 9.7e+20, "valence_top_at": "near k = (0, 0, 0.07)", "distance_to_the_next_valence_band_eV": 0.0}, "structure": {"cell": {"a": 13.225, "b": 10.395, "c": 6.977}, "sites": [["K", "8d", 0.1458, 0.0013, 0.1446], ["Ru", "4c", 0.1071, 0.25, 0.674], ["O", "4c", 0.451, 0.25, 0.1091], ["N", "4c", 0.0089, 0.25, 0.5119], ["Cl", "4c", 0.0041, 0.25, 0.9554], ["Cl", "4c", 0.2227, 0.25, 0.4091], ["Cl", "4c", 0.2513, 0.25, 0.8777], ["Cl", "8d", 0.112, 0.0206, 0.6847]], "relaxed_in": "r²SCAN", "starting_structure": "a measured one from the Crystallography Open Database"}, "ground_state": {"method": "r²SCAN", "program": "dft", "energy_above_hull_meV_per_atom": 0, "magnetic_order": "none"}, "notes_on_the_results": {"notes": ["Holes, whose edge lies at a point near k = (0, 0, 0.07): 5.21 mₑ along b, 31.5 along a and 100 along c, with a harmonic mean of 12.9. Their density-of-states mass, with all bands and valleys, is 11.5 mₑ. At the edge's own wavevector, the next band lies 0.05 eV lower. Among the states within 0.1 eV of the edge, that vertical distance falls to zero."], "on_the_method": {"known_error": "We have no test on bands as narrow as its electrons' and holes', whose masses depend strongly on the functional, and whose real carriers often hop as small polarons."}}, "run_times": {"this_property": ["r²SCAN single point with band energies, 5 runs (40 atoms, 12 k-points): from 19 s (bands at 18 k-points) to 2.5 min (bands at 320 k-points) on 16 vCPUs (AMD EPYC), summing to 7.0 min.", "r²SCAN single point with band energies (40 atoms, 12 k-points, bands at 2 k-points): 25 s on 4 vCPUs (AMD EPYC).", "BoltzTraP2, band interpolation and Boltzmann transport (40 atoms, 14 bands, 343 irreducible k-points): 3 s on 4 vCPUs (AMD EPYC).", "Together these used 1.9 vCPU-hours."]}}